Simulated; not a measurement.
{"formula": "Ba7AgSb2O2", "space_group": "I4/mmm", "property": "electric field gradients and quadrupole couplings", "method": {"name": "r²SCAN+rVV10", "program": "dft", "known_error": "In our tests on 74 crystals, none a known magnet or with a U, 83 quadrupole couplings lay typically 10% from the measured ones, but small ones can be far off, and in four salts with nearly degenerate d orbitals Fe's Mössbauer splittings were mostly 1.6 to 3 times too large."}, "notes": ["The gradients are for atoms at rest. Vzz is the tensor's principal value of largest size. A coupling is the size of eQVzz/h, for the isotope's tabulated quadrupole moment Q (Stone, IAEA, INDC(NDS)-0833, 2021). A site's number counts its element's sites in the structure's order.", "Spin–orbit coupling is left out, which can move the gradients at and beside Sb. In our tests it moved some heavy elements' by next to nothing, and Bi's in Bi₂Se₃ by over half.", "At Ba1, Ba2, Ba3, Ag and O, a coarser mesh of k-points may change the gradient by up to a quarter, or by 0.04 × 10²¹ V/m² where it is small.", "The remaining notes are on the crystal's structure and ground state.", "r²SCAN+rVV10 can give a metal moments that are too large, or that the real one lacks, and can choose the wrong order."], "caution": "The crystal's structure or ground state is in some doubt; see the notes after the results.", "values": {"sites": {"Ba1": {"Vzz_1e21_V_per_m2": -11.5, "asymmetry": 0.49, "isotope": "137Ba", "quadrupole_coupling_size_MHz": 65.4, "highest_NQR_line_MHz": 34.0}, "Ba2": {"Vzz_1e21_V_per_m2": -3.68, "asymmetry": 0.16, "isotope": "137Ba", "quadrupole_coupling_size_MHz": 21.0, "highest_NQR_line_MHz": 10.5}, "Ba3": {"Vzz_1e21_V_per_m2": -17.6, "asymmetry": 0.12, "isotope": "137Ba", "quadrupole_coupling_size_MHz": 100, "highest_NQR_line_MHz": 50.3}, "Ag": {"Vzz_1e21_V_per_m2": 3.94, "asymmetry": 0.03}, "Sb": {"Vzz_1e21_V_per_m2": -5.65, "asymmetry": 0.07, "Vzz_axis": "along c (towards a neighbouring Ba)", "isotope": "121Sb", "quadrupole_coupling_size_MHz": 74.2, "highest_NQR_line_MHz": 22.2}, "O": {"Vzz_1e21_V_per_m2": 3.0, "asymmetry": 0.18, "isotope": "17O", "quadrupole_coupling_size_MHz": 1.86, "highest_NQR_line_MHz": 0.553}}}, "structure": {"cell": {"a": 5.314, "c": 29.041}, "sites": [["Ba", "2a", 0, 0, 0], ["Ba", "4e", 0, 0, 0.2007], ["Ba", "8g", 0, 0.5, 0.096], ["Ag", "2b", 0, 0, 0.5], ["Sb", "4e", 0, 0, 0.3209], ["O", "4e", 0, 0, 0.096]], "relaxed_in": "r²SCAN+rVV10", "starting_structure": "a calculated one from the Alexandria database"}, "ground_state": {"method": "r²SCAN+rVV10", "program": "dft", "energy_above_hull_meV_per_atom": 41, "magnetic_order": "antiferromagnetic"}, "notes_on_the_results": {"notes": ["By Löwdin's projections, Sb's p orbital along the axis of Vzz holds 1.34 electrons, and the two across it 1.32 each on average. These counts move charge from anions to cations, so they compare only between sites with like neighbours, and to about 0.03 electron. In our tests an imbalance of under 0.2 electron followed the gradient poorly.", "The gradients are those of the magnetic state, whose order, uneven filling of the orbitals or slight distortion can give a site a gradient or an asymmetry that the structure's symmetry forbids. Where it makes a site's atoms differ, the largest is given. Vzz runs from −17.6 to −16.4 at Ba3. An NQR line leaves out the hyperfine field of that order, which would split it.", "The remaining notes are on the crystal's structure and ground state.", "In its magnetic order, a distortion strains the crystal by up to 0.4% and shifts atoms by up to 0.03 Å, which is averaged out in the structure that is given.", "The ground state's bands, in r²SCAN+rVV10, touch or overlap only slightly, and that functional can close a real gap."]}, "run_times": {"this_property": ["r²SCAN+rVV10 single point with electric field gradients, with its SCF unconverged (24 atoms, 240 k-points, spin-polarised): 21 min on 16 vCPUs (Intel Xeon).", "r²SCAN+rVV10 single point with electric field gradients, 2 runs (24 atoms, spin-polarised): 9.2 min (240 k-points) and 26 min (144 k-points) on 16 vCPUs (Intel Xeon).", "r²SCAN+rVV10 single point (24 atoms, 144 k-points, spin-polarised): 21 min on 16 vCPUs (Intel Xeon).", "Together these used 20 vCPU-hours."]}}